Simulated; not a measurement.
{"film": "amorphous In–Ga–Zn oxide (In:Ga:Zn = 1:3:6)", "defect": "an oxygen vacancy", "method": "Plane-wave PAW DFT in VASP 6.6.1, with the potentials In_d, Ga_d_GW, Zn, O and H, at 450 eV, in a periodic amorphous cell of about 72 metal atoms, made self-consistent at the one k-point (¼, ¼, ¼). Each run begins with a rough one in PBEsol, which in a charged cell gives a BRMIX warning, as it starts from neutral atoms. Every run is a single point at a structure that r²SCAN relaxed in our DFT code, in a cell that a learned potential had quenched. A defect's structure is a minimum from a search about one site. It needn't be the lowest there, nor its charge the stable one. The cell has one defect for about 100 O, and a uniform background cancels any charge. Its O are matched to the perfect film's by the least movement, which also names any vacant site, and a distance from the defect is from the nearest of that site and its H. r²SCAN and LAK are meta-GGAs, and HSE06 is a screened hybrid. A shift is a core electron's binding energy, as XPS sees it, less its element's mean in the perfect cell. An initial-state shift has no hole, and is that of the depth of r²SCAN's 1s level, for the metals too. A shift with the hole comes from the cost in total energy of taking an electron from one atom's O 1s, In 3d, Ga 2p or Zn 2p shell and out of the cell, while the valence electrons relax, without spin, and the atoms and the other core electrons are held. That cost less the 1s level's depth is set against its mean over eight O, or two atoms of that metal, drawn at random from the perfect cell, and the difference is added to the initial-state shift. A defect's cell is aligned with the perfect one on the levels of the half of the atoms that lie furthest from the defect. The atoms described are any hydroxyl's O, the nearest metal to any H on metal and, where electrons are trapped, the nearby metal or pair of metals whose spheres gain most s electrons in r²SCAN. Beside an H, those must also match the metals that hold the electrons in our DFT code. If that leaves no O or no metal, the most changed one is added, which is that within 4 Å whose 1s level the defect moves most, up or down. In, Ga and Zn count as bonded to O within 2.65, 2.35 and 2.5 Å, and to H within 2.45, 2.2 and 2.25, and H to O within 1.3.", "film's_making": "The film is modelled by 8 cubic, periodic and stoichiometric cells of 154 atoms, with no surface and no hydrogen of their own. A learned potential cooled each from a melt, at 10 K/ps from 1,900 to 700 K, at no pressure. r²SCAN relaxed the cells to zero pressure, though a cube keeps a shear stress of about 1 GPa, and aged them: it put a vacancy (neutral, and +2) or a proton at each O, or a hydride beside each metal atom, relaxed, undid that and relaxed again, and kept any form that was over 0.04 eV lower with no O–O or metal–metal bond. A wider search can still find lower ones. A sputtered or ALD film isn't made so, and its structure may differ.", "known_errors": "An initial-state shift can have the wrong sign beside a defect: in our first 450 or so defects, r²SCAN's hole added 0.4 to 1.0 eV at a hydroxyl, and took 0.3 to 1.0 eV from a metal with trapped electrons, 0.2 ± 0.1 from a hydride's metal and 0.1 ± 0.2 from an O beside a vacancy. Beside a charged defect that was alone, with no free carriers, the shifts would be roughly 0.2 eV higher for each positive charge and lower for each negative one, which can be 100% of them, and that isn't added. The few drawn atoms leave the zero of the shifts with a hole unsure by about 0.04 eV, or 8% of a shift of 0.5 eV. In five defects' cells, a cutoff of 600 eV or four k-points moved r²SCAN's shifts by at most 0.01 eV, or 2% of their mean size. Between gases, such shifts were within about 5% of those of PySCF with all electrons, though each metal had only two or three gases. No larger cell was tried, and no second code has repeated a film.", "lab_check": "Against hydroxyls' measured O 1s shifts in eight crystalline hydroxides and oxyhydroxides, r²SCAN's were 14% (0.16 eV) off on average, mostly too small, which passes our bar of 25%. LAK's and HSE06's were 12% off. In amorphous InGaZnO₄, ZnGa₂O₄ and ZnAl₂O₄, seven separations of O 1s from a metal's line, less the same in that metal's own oxide, were 92% (0.23 eV) off in r²SCAN, which misses that bar, though the sources themselves scatter by 0.1 to 0.3 eV. The shifts of metal–metal bonds in GaSe and InSe had the right sign and were 33% too small, but are too few for a test. No shift at a vacancy or a hydride was checked.", "series": "XPS shifts: oxygen vacancies in amorphous In–Ga–Zn oxide (In:Ga:Zn = 1:3:6)", "cell": {"name": "cell 6, site 73", "atoms_with_no_defect": "In7 Ga21 Zn42 O84", "side_Å": 12.43, "film's_density_g/cm³": 5.44}, "charge": "0", "metals_about_the_vacant_site_in_the_perfect_film": "Ga2Zn2", "atoms_within_4_Å_of_the_defect_or_described_below,_by_their_numbers_in_this_cell,_xyz_in_Å": "the vacant site: 0.00 0.00 0.00; Ga 16: 1.48 -0.07 -0.35; Zn 58: -0.33 -0.18 1.54; Zn 42: -0.84 1.91 -1.01; O 97: -1.48 0.38 -1.93; Ga 15: -1.71 -1.37 -1.50; O 82: 2.32 -1.78 -0.27; O 84: -2.22 0.47 2.00; O 142: 2.80 1.12 0.29; O 114: -0.09 -2.17 -2.11; O 116: 1.28 -0.07 2.75; O 138: 2.05 0.31 -2.27; O 112: -0.68 -1.90 2.55; O 146: 1.06 2.85 -1.33; O 139: -1.73 2.84 0.46; Ga 26: 1.26 -3.04 -1.09; O 105: -2.68 -2.20 -0.28; Zn 49: 0.94 -0.90 -3.30; Ga 19: 2.28 2.87 0.11; Zn 53: -2.11 -2.73 1.48; Zn 50: 3.05 0.58 2.16; Zn 59: 1.29 -2.02 3.06; Ga 9: -2.29 2.33 2.16; Ga 14: 1.76 2.07 -2.89", "atoms": [{"line": "O 1s of atom 97", "is": "the most changed O within 4 Å", "neighbours_(and_how_many_O_each_metal_has)": "Ga at 1.81 Å (4 O), Zn at 1.90 Å (4 O), Zn at 1.97 Å (4 O)", "from_the_defect_Å": 2.46, "in_the_perfect_film": "Ga at 1.81 Å (4 O), Zn at 1.92 Å (5 O), Zn at 1.94 Å (4 O)", "moved_from_there_Å": 0.24, "initial-state_shift_in_r²SCAN_eV": 0.03, "of_which_the_change_from_the_perfect_film_eV": 0.41, "shift_with_the_hole_eV": {"r²SCAN": 0.0, "LAK": 0.02, "HSE06": 0.0}}, {"line": "Ga 2p of atom 16", "is": "a metal with a share of the trapped electrons", "neighbours": "O at 1.89, 1.90 and 2.04 Å; nearest metal Zn at 2.61 Å", "from_the_defect_Å": 1.52, "in_the_perfect_film": "O at 1.82, 1.83, 1.87 and 1.90 Å; nearest metal Ga at 3.05 Å", "moved_from_there_Å": 0.36, "s_electrons_gained_in_r²SCAN": 0.12, "initial-state_shift_in_r²SCAN_eV": 0.4, "of_which_the_change_from_the_perfect_film_eV": -0.11, "shift_with_the_hole_eV": {"r²SCAN": -0.14, "LAK": -0.12, "HSE06": -0.15}}], "other_atoms_within_4_Å": {"columns": "the atom (and its neighbours), its distance from the defect in Å, its initial-state shift in r²SCAN, and the change in that from the perfect film, in eV", "rows": ["Zn 58 (3 O, was 4 O) 1.58 0.89 0.63", "Zn 42 (4 O, was 5 O) 2.31 0.32 0.35", "Ga 15 (4 O) 2.66 0.31 0.30", "O 82 (Ga2Zn) 2.94 0.23 -0.27", "O 84 (Ga2Zn) 3.02 0.49 -0.11", "O 142 (Ga2Zn) 3.03 0.08 -0.35", "O 114 (Ga2Zn2) 3.03 0.77 -0.06", "O 116 (Zn4) 3.04 -0.12 -0.18", "O 138 (Ga2Zn2) 3.07 0.86 -0.19", "O 112 (GaZn3) 3.25 0.06 -0.04", "O 146 (InGa2Zn) 3.32 0.85 -0.05", "O 139 (GaZn3) 3.35 -0.03 0.01", "Ga 26 (4 O) 3.47 0.06 -0.10", "O 105 (GaZn2) 3.48 -0.16 0.23", "Zn 49 (4 O) 3.55 0.33 -0.02", "Ga 19 (4 O) 3.67 -0.09 -0.12", "Zn 53 (4 O) 3.75 -0.27 0.00", "Zn 50 (4 O) 3.78 -0.16 -0.13", "Zn 59 (4 O) 3.88 0.14 -0.08", "Ga 9 (4 O) 3.92 -0.40 -0.01", "Ga 14 (4 O) 3.97 0.27 -0.08"]}, "initial-state_shifts_in_r²SCAN_of_the_cell's_83_O": {"mean_change_from_the_perfect_film_of_the_11_within_4_Å_eV": -0.06, "greatest_eV": {"here": 0.86, "at_the_same_sites_in_the_perfect_film": 1.05}, "number_over_+0.8_eV": {"here": 2, "at_the_same_sites_in_the_perfect_film": 3}}, "mean_seconds_for_one_hole_on_16_vCPUs,_with_the_last_two_starting_from_r²SCAN's_orbitals": {"the start in PBEsol": 198, "r²SCAN": 284, "LAK": 392, "HSE06": 2650}, "run_times": ["r²SCAN ground state, with core levels and field gradients, in VASP, 2 runs (153 to 154 atoms): 434 to 581 s each on 16 vCPUs (AMD EPYC, Intel Xeon).", "single points with a core hole in r²SCAN, then LAK, then HSE06, in VASP, 2 runs (153 atoms): 2,986 to 4,065 s each on 16 vCPUs (AMD EPYC, Intel Xeon).", "LAK ground state, with core levels and field gradients, in VASP (153 atoms): 525 s on 16 vCPUs (AMD EPYC).", "HSE06 ground state, with core levels and field gradients, in VASP (153 atoms): 1,767 s on 16 vCPUs (Intel Xeon)."]}